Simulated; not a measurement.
{"formula": "TlBr", "space_group": "Pm-3m", "property": "the gap and the moments in a hybrid functional", "method": {"name": "a hybrid functional, starting from the crystal as relaxed in r²SCAN+rVV10", "program": "dft", "settings": {"hybrid": "PBE0"}, "run_in": "PBE0", "as_run": ["The DFT code calculated the crystal as relaxed in r²SCAN+rVV10, with no atom moved, in PBE0, which has 25% exact exchange at every range, with the rest of exchange and correlation from PBE."], "in_general": "Bands and any moments are made self-consistent in the hybrid from the ground state's magnetic order, with atoms held and without spin–orbit coupling. The less a crystal screens, the more exact exchange it needs. In our tests against 125 nonmagnetic solids' measured gaps, HSE06 was mostly nearer where PBE0 gave under 5 eV, which averaged 0.5 too wide. PBE0 was nearer above. Beyond 6.5 eV both fell short. The DFT code gives the levels and the moments, and our own scripts find the band edges among them.", "caveats": ["Spin–orbit coupling, which is left out, may narrow this gap. In our tests on 202 insulators with thallium, pooled over methods from PBE and r²SCAN to hybrids and G₀W₀, it took 0.15 eV off the gap in the median, and up to 1.0."]}, "notes": ["The DFT code calculated the crystal as relaxed in r²SCAN+rVV10, with no atom moved, in PBE0, which has 25% exact exchange at every range, with the rest of exchange and correlation from PBE."], "structure": {"cell": {"a": 3.946}, "sites": [["Tl", "1a", 0, 0, 0], ["Br", "1b", 0.5, 0.5, 0.5]], "relaxed_in": "r²SCAN+rVV10", "starting_structure": "a measured one from the Crystallography Open Database"}, "values": {"band_gap_by_PBE0_in_eV": 3.09}, "notes_on_the_results": {"notes": ["Band gap (PBE0): 3.09 eV, direct, at X. Spin–orbit coupling, which is left out, may narrow this gap. In our tests on 202 insulators with thallium, pooled over methods from PBE and r²SCAN to hybrids and G₀W₀, it took 0.15 eV off the gap in the median, and up to 1.0. r²SCAN+rVV10's own gap is 2.18 eV, and direct."]}, "run_times": {"this_calculation": ["PBE0 single point with band energies (2 atoms, 128 k-points, bands at 1 k-point): 5 s on 16 vCPUs (Intel Xeon)."]}}